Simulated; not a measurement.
{"formula": "Hf2Sb2S7", "space_group": "Imm2", "property": "Raman spectrum", "method": {"name": "harmonic modes at Γ, from force constants by displacements in r²SCAN+rVV10, and Born charges and Raman tensors by perturbation theory in r²SCAN, with Placzek's formula for a powder's areas at 532 nm and 300 K, off resonance", "program": "The DFT code, with our own scripts for the modes, their symmetries and their areas", "known_error": "In our tests on 40 insulators, half of 110 measured Raman lines were met within 1.4%, and nine in ten within 7%; none of those crystals had an imaginary mode at Γ."}, "notes": ["Strongest means of largest area. Widths aren't calculated, and a narrow line may stand taller.", "A mode whose frequency is imaginary or zero has no Raman strength.", "Only a few kinds of bond are examined in naming a mode's motion, so it may also stretch others.", "A negative frequency is an imaginary one.", "Stability away from Γ wasn't calculated.", "The values leave out spin–orbit coupling.", "The remaining notes are on the crystal's structure and ground state.", "The gap in r²SCAN+rVV10 is typically 20 to 30% too narrow, by our tests."], "caution": "Some of these results are doubtful; see the notes after them.", "structure": {"cell": {"a": 3.657, "b": 13.549, "c": 11.287}, "sites": [["Hf", "2a", 0, 0, 0], ["Hf", "2b", 0, 0.5, 0.2073], ["Sb", "4d", 0, 0.2152, 0.4946], ["S", "2a", 0, 0, 0.5453], ["S", "4d", 0, 0.1114, 0.8259], ["S", "4d", 0, 0.3078, 0.1411], ["S", "4d", 0, 0.3897, 0.5859]], "relaxed_in": "r²SCAN+rVV10", "starting_structure": "a calculated one from the Alexandria database"}, "values": {"lines_allowed_by_symmetry": 30, "strongest_line_cm-1": null, "strongest_line_percent_of_area": null, "strongest_line_efficiency_1e-9_per_cm_per_sr": null, "total_efficiency_1e-9_per_cm_per_sr": null, "lines": [{"frequency_cm-1": -50, "symmetry": "B2", "area_percent_of_strongest": null, "kinetic_energy_and_motion": "Sb 50%, S 32%, Hf 19%; stretches Sb–S"}, {"frequency_cm-1": 60, "symmetry": "B2", "area_percent_of_strongest": null, "kinetic_energy_and_motion": "Sb 64%, S 30%"}, {"frequency_cm-1": 70, "symmetry": "A2", "area_percent_of_strongest": null, "kinetic_energy_and_motion": "Sb 84%, S 16%"}, {"frequency_cm-1": 74, "symmetry": "A1", "area_percent_of_strongest": null, "kinetic_energy_and_motion": "Sb 81%"}, {"frequency_cm-1": 82, "symmetry": "B1", "area_percent_of_strongest": null, "kinetic_energy_and_motion": "Hf 87%"}, {"frequency_cm-1": 85, "symmetry": "B1", "area_percent_of_strongest": null, "kinetic_energy_and_motion": "Sb 56%, Hf 34%"}, {"frequency_cm-1": 97, "symmetry": "A1", "area_percent_of_strongest": null, "kinetic_energy_and_motion": "Sb 41%, Hf 40%, S 19%"}, {"frequency_cm-1": 105, "symmetry": "B2", "area_percent_of_strongest": null, "kinetic_energy_and_motion": "Hf 70%, S 16%"}, {"frequency_cm-1": 123, "symmetry": "A1", "area_percent_of_strongest": null, "kinetic_energy_and_motion": "Hf 63%, S 18%, Sb 18%"}, {"frequency_cm-1": 154, "symmetry": "A2", "area_percent_of_strongest": null, "kinetic_energy_and_motion": "S 97%; stretches Hf–S"}, {"frequency_cm-1": 171, "symmetry": "B2", "area_percent_of_strongest": null, "kinetic_energy_and_motion": "S 80%; stretches Sb–S and Hf–S"}, {"frequency_cm-1": 185, "symmetry": "B1", "area_percent_of_strongest": null, "kinetic_energy_and_motion": "S 84%; stretches Hf–S"}, {"frequency_cm-1": 199, "symmetry": "B2", "area_percent_of_strongest": null, "kinetic_energy_and_motion": "S 82%"}, {"frequency_cm-1": 208, "symmetry": "B1", "area_percent_of_strongest": null, "kinetic_energy_and_motion": "S 98%; stretches Hf–S"}, {"frequency_cm-1": 224, "symmetry": "B2", "area_percent_of_strongest": null, "kinetic_energy_and_motion": "S 78%, Hf 20%; stretches Hf–S"}, {"frequency_cm-1": 226, "symmetry": "A1", "area_percent_of_strongest": null, "kinetic_energy_and_motion": "S 90%"}, {"frequency_cm-1": 251, "symmetry": "A1", "area_percent_of_strongest": null, "kinetic_energy_and_motion": "S 85%; stretches Hf–S"}, {"frequency_cm-1": 256, "symmetry": "A2", "area_percent_of_strongest": null, "kinetic_energy_and_motion": "S 98%; stretches Hf–S"}, {"frequency_cm-1": 267, "symmetry": "A1", "area_percent_of_strongest": null, "kinetic_energy_and_motion": "S 84%"}, {"frequency_cm-1": 273, "symmetry": "B2", "area_percent_of_strongest": null, "kinetic_energy_and_motion": "S 91%; stretches Hf–S and Sb–S"}, {"frequency_cm-1": 280, "symmetry": "B1", "area_percent_of_strongest": null, "kinetic_energy_and_motion": "S 79%, Hf 21%; stretches Hf–S"}, {"frequency_cm-1": 298, "symmetry": "B2", "area_percent_of_strongest": null, "kinetic_energy_and_motion": "S 86%; stretches Hf–S"}, {"frequency_cm-1": 304, "symmetry": "B2", "area_percent_of_strongest": null, "kinetic_energy_and_motion": "S 94%; stretches Hf–S"}, {"frequency_cm-1": 307, "symmetry": "A1", "area_percent_of_strongest": null, "kinetic_energy_and_motion": "S 97%; stretches Hf–S"}, {"frequency_cm-1": 311, "symmetry": "A2", "area_percent_of_strongest": null, "kinetic_energy_and_motion": "S 89%; stretches Sb–S"}, {"frequency_cm-1": 312, "symmetry": "B1", "area_percent_of_strongest": null, "kinetic_energy_and_motion": "S 89%; stretches Sb–S"}, {"frequency_cm-1": 341, "symmetry": "A1", "area_percent_of_strongest": null, "kinetic_energy_and_motion": "S 85%; stretches Sb–S and Hf–S"}, {"frequency_cm-1": 347, "symmetry": "B2", "area_percent_of_strongest": null, "kinetic_energy_and_motion": "S 85%; stretches Sb–S"}, {"frequency_cm-1": 369, "symmetry": "A1", "area_percent_of_strongest": null, "kinetic_energy_and_motion": "S 94%; stretches Sb–S and Hf–S"}, {"frequency_cm-1": 377, "symmetry": "A1", "area_percent_of_strongest": null, "kinetic_energy_and_motion": "S 94%; stretches Hf–S"}], "optical_modes_by_where_symmetry_allows_them": {"Raman": "4A2", "Raman and infrared": "10A1 + 6B1 + 10B2"}, "mean_electronic_permittivity": 8.36}, "ground_state": {"method": "r²SCAN+rVV10", "program": "dft", "energy_above_hull_meV_per_atom": 116, "magnetic_order": "none"}, "notes_on_the_results": {"notes": ["By the unsettled areas, the line of largest area above 50 cm⁻¹, at 369 cm⁻¹ and of symmetry A1, has an efficiency of 6904 × 10⁻⁹ per cm and steradian, and 27% of the area of all the transverse lines above 50 cm⁻¹. Together, they have 25426 × 10⁻⁹ per cm and steradian.", "No strongest line or area counts as a value, since the structure is unstable as calculated.", "In the vibration at 369 cm⁻¹, with the largest move of an atom taken as 0.1 Å, the first-order changes of length include −0.01 to +0.07 Å for Hf–S (2.48 to 2.72 Å long, and changing most at 2.55) and −0.09 to 0.00 Å for Sb–S (2.49 to 2.97 Å long, and changing most at 2.58).", "For the three strongest lines by the unsettled areas, the sites with at least 15% of the kinetic energy are: S4 (73%) and S3 (19%) in the A1 line at 369 cm⁻¹; Sb (81%) in the A1 line at 74 cm⁻¹; S1 (40%) and S2 (30%) in the A1 line at 251 cm⁻¹. An element's sites are numbered in the structure's order.", "With a least direct gap of only 1.27 eV in r²SCAN+rVV10, the Raman strengths are rough, and in our test a gap of 1.2 eV gave ZnO the wrong strongest line. They grow fast as a gap narrows, so any error in the gap shows in them, and a laser of 2.33 eV that is near the real gap, or above it, gives other strengths, by resonance.", "An imaginary frequency means that in r²SCAN+rVV10 the crystal would distort along that vibration. Moving the atoms along the vibration at 50i cm⁻¹ would lower the space group to Cm.", "Polar modes are given at their transverse frequencies, with only the Raman area that is scattered within about 15 cm⁻¹ of those. Their longitudinal and oblique waves scatter at other frequencies, up to 382 cm⁻¹, and are left out of the lines, the total and the shares.", "The remaining notes are on the crystal's structure and ground state.", "The crystal's relaxation moved far from the starting structure."]}, "run_times": {"this_property": ["r²SCAN+rVV10 finite-difference Γ-point phonons with their ground state (11 atoms, 81 k-points): 2.7 min on 16 vCPUs (Intel Xeon).", "r²SCAN DFPT permittivity and Born charges with their ground state (11 atoms, 81 k-points, further k-points of its own for the field's response): 86 s on 16 vCPUs (Intel Xeon).", "r²SCAN DFPT Raman tensors and χ⁽²⁾ with their ground state (11 atoms, 48 k-points, 192-point k-mesh for the density and further k-points of its own for the field's response): 8.6 min on 16 vCPUs (Intel Xeon).", "Together these used 3.4 vCPU-hours."]}}